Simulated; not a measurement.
{"formula": "LuBiO3", "space_group": "Pnma", "property": "lattice thermal conductivity", "of": {"temperature_K": 600}, "method": {"name": "the phonons' Boltzmann equation with three-phonon, four-phonon and isotope scattering, and wave-like tunnelling between branches, on forces from r²SCAN", "program": "The DFT code, phono3py 4.13 and FourPhonon 1.3, with our own scripts for the force constants", "known_error": "In our test of r²SCAN near 300 K on 7 crystals with such strongly damped phonons, it was typically a factor of 1.4 from the measured value, and mostly too low."}, "notes": ["The crystal is taken as perfectly ordered, and any mixing of its elements on one kind of site, as in a solid solution, would usually lower the conductivity, and greatly if their masses differ widely.", "The conductivity is a mean over directions, for the perfect lattice as it is at 0 K, whether or not that survives to this temperature.", "The force constants were fitted to the forces in 70 randomly displaced supercells, with Born charges found by perturbation theory with r²SCAN.", "The strongest bonds set the cubic forces' share, which says little of a loosely held atom.", "The carriers' medians are weighted by the heat that each mode carries, and that of the free path needn't be the product of the other two. These medians follow whichever modes still carry the heat, so more scattering can raise them.", "Branches are counted from the lowest at each wavevector.", "The phonons' mesh has 315 wavevectors, and a listed mode's share of the heat is that of all its equivalent wavevectors together. The modes nearest Γ also stand for the longer waves that the mesh misses, so their shares, and those of the lowest frequencies, depend on the mesh. The four-phonon rates are sampled at random, so the lifetime and share of a mode that is scattered mostly that way can be far off.", "Tunnelling between branches is in the conductivity, and is left out of the shares of the heat and of the medians.", "The grains' walls are taken to scatter every phonon.", "Wavevectors q are in the reciprocal axes of the conventional cell.", "The vibrations are calculated without spin–orbit coupling, which can shift them with such heavy atoms.", "The remaining notes are on the crystal's structure and ground state.", "With spin–orbit coupling a gap in r²SCAN is usually too narrow, so it needn't be nearer the real one than the gap without."], "caution": "Some of these results are doubtful; see the notes after them.", "values": {"conductivity_W_per_m_K": 2.5, "conductivity_by_axis_W_per_m_K": {"a": 2.4, "b": 2.4, "c": 2.7}, "isotopically_pure_conductivity_W_per_m_K": 2.5, "conductivity_in_100_nm_grains_W_per_m_K": 2.1, "frequency_below_which_heat_is_carried_in_100_nm_grains_cm-1": {"50%": 66, "90%": 186}, "percent_of_heat_by_the_lowest_three_branches_in_100_nm_grains": 47, "lattice_thermal_diffusivity_mm2_per_s": 0.92, "isochoric_heat_capacity_MJ_per_m3_K": 2.75, "heat_carriers": {"median_free_path_nm": 13, "median_speed_km_per_s": 2.0, "median_lifetime_ps": 6.4, "percent_of_heat_capacity_that_carries_half_the_heat": 0.83}, "frequency_below_which_heat_is_carried_cm-1": {"50%": 47, "90%": 151}, "percent_of_heat_by_frequency_cm-1": {"0 to 25": 13, "25 to 50": 41, "50 to 75": 12, "75 to 100": 9, "100 to 125": 11, "125 to 150": 5, "150 to 175": 2, "175 to 200": 1, "200 to 225": 1, "225 to 250": 1, "over 250": 5}, "percent_of_heat_by_branch": {"1": 17, "2": 20, "3": 21, "4": 2, "5": 2, "6": 2, "7 to 60": 36}, "modes_that_carry_the_most_heat": [{"branch": 3, "at": "q = (0, 0, 1/9)", "equivalent_wavevectors": 2, "frequency_cm-1": 31, "speed_km_per_s": 4.6, "lifetime_ps": 34, "percent_of_heat": 5.0}, {"branch": 2, "at": "q = (0, 0, 1/9)", "equivalent_wavevectors": 2, "frequency_cm-1": 18, "speed_km_per_s": 2.7, "lifetime_ps": 64, "percent_of_heat": 3.2}, {"branch": 3, "at": "q = (0, 1/5, 1/9)", "equivalent_wavevectors": 4, "frequency_cm-1": 47, "speed_km_per_s": 4.0, "lifetime_ps": 13, "percent_of_heat": 3.0}, {"branch": 3, "at": "q = (1/7, 0, 0)", "equivalent_wavevectors": 2, "frequency_cm-1": 37, "speed_km_per_s": 4.5, "lifetime_ps": 16, "percent_of_heat": 2.9}, {"branch": 3, "at": "q = (0, 1/5, 0)", "equivalent_wavevectors": 2, "frequency_cm-1": 35, "speed_km_per_s": 3.9, "lifetime_ps": 17, "percent_of_heat": 2.4}, {"branch": 1, "at": "q = (1/7, 0, 1/9)", "equivalent_wavevectors": 4, "frequency_cm-1": 26, "speed_km_per_s": 2.5, "lifetime_ps": 28, "percent_of_heat": 2.4}, {"branch": 3, "at": "q = (1/7, 0, 1/9)", "equivalent_wavevectors": 4, "frequency_cm-1": 46, "speed_km_per_s": 4.0, "lifetime_ps": 10, "percent_of_heat": 2.4}, {"branch": 2, "at": "q = (0, 1/5, 0)", "equivalent_wavevectors": 2, "frequency_cm-1": 22, "speed_km_per_s": 2.7, "lifetime_ps": 32, "percent_of_heat": 2.2}], "heat_capacity_weighted_anharmonic_linewidth_percent_of_frequency": 5.8, "cubic_forces_at_classical_thermal_displacements_percent_of_harmonic": 24, "four_phonon_percent_of_heat_carrying_phonons_scattering": 16, "tunnelling_percent_of_conductivity": 21}, "structure": {"cell": {"a": 6.122, "b": 8.282, "c": 5.683}, "sites": [["Lu", "4a", 0, 0, 0], ["Bi", "4c", 0.0333, 0.25, 0.4878], ["O", "4c", 0.4538, 0.25, 0.639], ["O", "8d", 0.1828, 0.5635, 0.669]], "relaxed_in": "r²SCAN", "starting_structure": "a calculated one from the Open Quantum Materials Database"}, "ground_state": {"method": "r²SCAN", "program": "dft", "energy_above_hull_meV_per_atom": 36, "magnetic_order": "none"}, "notes_on_the_results": {"notes": ["The conductivity would be 17% higher without four-phonon scattering, and unchanged in the relaxation-time approximation.", "Our own correction for the longest sound waves, which phono3py's mesh samples poorly, gives 12% of the conductivity.", "Tunnelling isn't calculated again for the mean values without four-phonon scattering, with one isotope of each element and in grains, but is held at 0.53 W/(m K).", "By the fitted force constants, the lowest optical mode at Γ is 60 cm⁻¹, moving the atoms mostly along a, with 67% of its kinetic energy on Bi and 31% on Lu; and the lowest mode of the waves that double the cell, at q = (1/2, 0, 1/2), is 33 cm⁻¹, with 67% of its kinetic energy on Bi and 23% on Lu. Under 40 cm⁻¹ the fit can be off by tens of cm⁻¹, and can hide a weak instability.", "At 600 K its phonons are strongly damped. Heat then also shifts their frequencies, which is left out, and can change the value by a third or more.", "A separate calculation of its harmonic spectrum, by frozen waves, found no imaginary mode at its own wavevectors.", "The remaining notes are on the crystal's structure and ground state.", "Without spin–orbit coupling, a wide gap in r²SCAN of an oxide of Bi is typically within about 10% of the measured edge of absorption."]}, "run_times": {"this_property": ["Drawing of randomly displaced supercells: 2 s on 4 vCPUs (AMD EPYC).", "r²SCAN single point, 64 runs: from 11 s (60 atoms, 6 k-points) to 51 s (100 atoms, 2×2×2 k-mesh) on 16 vCPUs (AMD EPYC), summing to 23 min.", "r²SCAN single point, 10 runs: from 21 s to 36 s (both of those: 60 atoms, 4 k-points) on 4 vCPUs (AMD EPYC), summing to 5.2 min.", "r²SCAN DFPT permittivity and Born charges with their ground state (20 atoms, 36 k-points, further k-points of its own for the field's response): 23 s on 16 vCPUs (AMD EPYC).", "phono3py and FourPhonon, phonon Boltzmann transport with three-phonon scattering and randomly sampled four-phonon processes, after a fit of force constants to given forces (20 atoms, 315 three-phonon q-points): 4.9 min on 16 vCPUs (Intel Xeon).", "Together these used 7.9 vCPU-hours."]}}